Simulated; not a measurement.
{"formula": "HoYN2", "space_group": "R-3m", "property": "effective masses", "method": {"name": "r²SCAN without spin–orbit coupling or phonons, as the bare bands' conductivity masses, averaged over each edge's carriers at 300 K", "program": "Our DFT code and BoltzTraP2 26.3.1"}, "notes": ["The distance to the next band is the least at one k-point, among the states within 0.1 eV of the edge.", "Real 4f levels, which are left out, can lie within the gap, and then take the place of a band edge.", "Coordinates of k are in the reciprocal axes of the conventional cell.", "The remaining notes are on the crystal's structure and ground state.", "Ho is calculated as trivalent, with its 4f electrons held in the core, so their moment and levels are left out. Its PAW file is pslibrary's, regenerated with an added f projector that was set by agreement with VASP."], "caution": "Some of these results are doubtful; see the notes after them.", "structure": {"cell": {"a": 3.446, "c": 16.885}, "sites": [["Ho", "3a", 0, 0, 0], ["Y", "3b", 0, 0, 0.5], ["N", "6c", 0, 0, 0.2507]], "relaxed_in": "r²SCAN", "starting_structure": "a calculated one from the Alexandria database"}, "values": {"electron_mass_mₑ": 0.21, "electron_density_of_states_mass_mₑ": 0.61, "effective_density_of_conduction_states_at_300_K_per_cm3": 1.2e+19, "conduction_bottom_at": "zone-boundary point k = (0, 0.5, 1)", "distance_to_the_next_conduction_band_eV": "over 5", "hole_mass_mₑ": 0.49, "hole_density_of_states_mass_mₑ": 1.2, "effective_density_of_valence_states_at_300_K_per_cm3": 3.3e+19, "valence_top_at": "Γ", "distance_to_the_next_valence_band_eV": 0.0}, "ground_state": {"method": "r²SCAN", "program": "our DFT code", "energy_above_hull_meV_per_atom": 2, "magnetic_order_without_4f_moments": "none"}, "notes_on_the_results": {"notes": ["Electrons, whose edge lies at the zone-boundary point k = (0, 0.5, 1): 0.21 mₑ in all directions. Their density-of-states mass, with all bands and valleys, is 0.61 mₑ. At the edge's own wavevector, the next band lies 5.82 eV higher. Among the states within 0.1 eV of the edge, that vertical distance falls to about 5.32 eV.", "Three bands meet at the valence top, to within 5 meV.", "The gap of these bands, 0.50 eV, is well under HSE06's, 1.00, so a light band's mass is probably too light.", "The remaining notes are on the crystal's structure and ground state.", "In r²SCAN, a gap as narrow as this crystal's is often half the real one, or less."], "on_the_method": {"known_error": "These bands' gap is far from HSE06's, which our tests don't cover, and a light band's mass can then be off by a factor of two or more."}}, "run_times": {"this_property": ["Our DFT code, r²SCAN single point with band energies, 6 runs (4 atoms, 392 k-points): from 6 s (bands at 5 k-points) to 17 s (bands at 260 k-points) on 4 vCPUs (Intel Xeon), summing to 65 s.", "BoltzTraP2, band interpolation and Boltzmann transport (4 atoms, 4 bands, 524 irreducible k-points): 37 s on 4 vCPUs (AMD EPYC).", "Together these used 6.8 vCPU-minutes."]}}